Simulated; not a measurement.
{"formula": "Gd2(C3H2O6)3·6H2O", "space_group": "R32", "property": "magnetocrystalline anisotropy and orbital moments", "method": {"name": "r²SCAN with spin–orbit coupling, in the projected form, by second variation, and then self-consistently, without the spins' canting", "program": "dft", "known_error": "On insulators of Gd and Eu in our tests, the results that passed our checks missed the measured anisotropy by up to 0.4 meV for each such atom. r²SCAN has no unique form for spins that can tilt. On 60 random magnets with small cells, in the DFT code but with older PAW data and coarser k-meshes, the spin–orbit part in its multicollinear form, which we trust less, differed from the projected form's by a median of 21%, and had the other sign for 6."}, "notes": ["These values belong to the calculated collinear order, which may well not be the real one, and another order would have others.", "A half-filled f shell has next to no orbital moment, so its own anisotropy is small. In our tests on gadolinium and on compounds of it and of europium, the results that passed our checks missed the measured anisotropy by up to 0.4 meV for each such atom in insulators, in r²SCAN, and by up to 1.8 in metals, in PBEsol.", "The anisotropy is for 0 K, and includes the dipolar energy. We haven't tested the orbital moments against measurements.", "The remaining notes are on the crystal's structure and ground state.", "The gap in r²SCAN+rVV10 is typically 20 to 30% too narrow, by our tests.", "r²SCAN+rVV10 can choose the wrong magnetic order, or give one to a crystal that really has none."], "caution": "Some of these results are doubtful; see the notes after them.", "values": {"anisotropy_constant_MJ_per_m3": -0.012, "anisotropy_energy_meV_per_magnetic_atom": -0.021, "easy_plane_at_right_angles_to": "c", "direction_is_clear_of_the_known_error": false, "spin_magnetisation_T": 0.3, "orbital_moments_μB": {"spins along c": {"Gd": 0.013}, "spins along a": {"Gd": 0.013}}}, "structure": {"cell": {"a": 9.603, "c": 20.414}, "sites": [["Gd", "6c", 0, 0, 0.2322], ["H", "18f", 0.0282, 0.835, 0.6447], ["H", "18f", 0.0707, 0.5646, 0.7907], ["H", "18f", 0.0868, 0.8424, 0.8704], ["C", "9d", 0.4648, 0, 0], ["C", "18f", 0.0221, 0.3785, 0.0604], ["O", "18f", 0.0133, 0.8317, 0.151], ["O", "18f", 0.0377, 0.2702, 0.7613], ["O", "18f", 0.058, 0.4903, 0.2641], ["O", "18f", 0.0541, 0.856, 0.3193]], "relaxed_in": "r²SCAN+rVV10", "starting_structure": "a measured one from the Crystallography Open Database"}, "ground_state": {"method": "r²SCAN+rVV10", "program": "dft", "energy_above_hull_meV_per_atom": 65, "magnetic_order": "ferromagnetic", "kind_of_order_is_decided_in_this_method": false}, "notes_on_the_results": {"notes": ["Spin–orbit coupling is added to the collinear state by second variation, and then self-consistently. In r²SCAN the spin moments within atomic spheres are Gd 6.89 μB. Without spin–orbit coupling, and on a rough k-mesh, the gap is about 4.4 eV. With the coupling, the narrowest in the self-consistent runs is 4.30 eV.", "The spins come out lying in the plane at right angles to c. Along c they cost 0.0207 meV per magnetic atom more, so K = −0.0122 MJ/m³. K is less than semilocal functionals can miss by for half-filled f shells, so which direction is easier isn't settled.", "In meV per magnetic atom, the energy along a less that along c is made of −0.0181 from spin–orbit coupling in second variation, +0.0015 from making it self-consistent and −0.0041 from the dipolar fields between the atoms (without a sample's shape). Half the change in each element's spin–orbit energy is Gd −0.0033, H +0.0000, C −0.0003, O −0.0061. That splits what two elements cause together equally between them, and would add up to the first part if second order were exact. Here the shares add up to −0.0096, which is far from it, so they are at best a rough guide to which element causes the anisotropy.", "Orbital moments are means over a site's atoms, projected on orthogonalised (Löwdin) atomic orbitals, in second variation, and positive where parallel to the atom's spin.", "The anisotropy field 2|K|/M would be 0.102 T, but no field, magnetic hardness or energy product is given as a value, since K's sign isn't settled.", "The dipolar part is summed over the spin density of the run without spin–orbit coupling. It leaves out each atom's field on itself, taking an atom to be all the points that lie nearest to it. With touching spheres as the atoms, it would be −0.0047 meV per magnetic atom, in place of −0.0041.", "In its projected form, r²SCAN sees the spin density only along the direction that is being tested, so a tilt of the spins away from that direction has no exchange field. Symmetry lets the spins cant when they lie along some of these directions. The projected form leaves out the energy of that canting, which can exceed the whole anisotropy, and reverse its sign. Second variation in the multicollinear form, which includes canting but can also give an ion a false anisotropy, above all one of spin ½, would make the whole energy along a less that along c −0.0168 meV per magnetic atom, in place of −0.0207.", "The finest k-mesh has 216 points, with a smearing of 0.05 eV. The directions are compared by their free energies at that smearing. The PAW data and the cutoff, of 594 eV, are the defaults of the DFT code.", "The remaining notes are on the crystal's structure and ground state.", "The magnetic order is undecided, since the lowest states are too close to rank with confidence.", "The gap depends on the order: in r²SCAN+rVV10 and on the same k-points, another state, with opposed spins and no net moment, has a gap that is 0.06 eV wider."]}, "run_times": {"this_property": ["r²SCAN single point (53 atoms, 3×3×3 k-mesh, spin-polarised): 30 s on 16 vCPUs (Intel Xeon).", "NumPy and SciPy, dipolar sum over the spin density: 2.0 min on 16 vCPUs (Intel Xeon).", "r²SCAN single point with force-theorem magnetic anisotropy, continued from the converged state (53 atoms, 3×3×3 k-mesh, 6×6×6 k-mesh for the non-self-consistent bands, spin-polarised): 3.1 min on 16 vCPUs (Intel Xeon).", "r²SCAN+SOC single point, 2 runs (53 atoms, 6×6×6 k-mesh, non-collinear): 5.3 to 8.9 min each on 16 vCPUs (Intel Xeon).", "r²SCAN single point with force-theorem magnetic anisotropy (53 atoms, 3×3×3 k-mesh, 6×6×6 k-mesh for the non-self-consistent bands, spin-polarised): 3.1 min on 16 vCPUs (Intel Xeon).", "Together these used 6.1 vCPU-hours."]}}